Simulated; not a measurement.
{"formula": "La5Rh2In2", "space_group": "Cmce", "property": "plasma frequency and Fermi velocity", "method": {"name": "r²SCAN", "program": "The DFT code and BoltzTraP2 26.3.1", "known_error": "In our tests on 28 metals, its plasma frequencies missed the measured ones by 13% in the median and were mostly too high, most of all in the magnets Fe and FeSn, at 1.7 and 2.6 times the measured."}, "notes": ["BoltzTraP2 interpolated the bands from 1264 irreducible k-points. The sums over the Fermi surface are at 300 K, without spin–orbit coupling. The plasma frequency is Drude's, unscreened. All electrons are taken to have one mean free path λ, which isn't calculated. Correlations that make electrons heavier are left out."], "values": {"plasma_frequency_eV": 2.12, "rms_fermi_velocity_1e5_m_per_s": 2.64, "resistivity_times_mean_free_path_1e-16_ohm_m2": 30.6, "lowest_plasma_frequency_eV": 1.88, "highest_plasma_frequency_eV": 2.52, "resistivity_times_mean_free_path_along_best_axis_1e-16_ohm_m2": 22.0, "resistivity_times_mean_free_path_along_worst_axis_1e-16_ohm_m2": 38.4}, "structure": {"cell": {"a": 16.39, "b": 7.154, "c": 9.075}, "sites": [["La", "4a", 0, 0, 0], ["La", "16g", 0.1201, 0.1457, 0.3211], ["Rh", "8f", 0, 0.1433, 0.615], ["In", "8d", 0.2122, 0, 0]], "relaxed_in": "r²SCAN", "starting_structure": "a calculated one from the Alexandria database"}, "ground_state": {"method": "r²SCAN", "program": "dft", "energy_above_hull_meV_per_atom": 82, "magnetic_order": "none"}, "notes_on_the_results": {"notes": ["The plasma frequency is 2.52 eV along c, 1.89 along b and 1.88 along a, with a root mean square of 2.12. On their own k-mesh, these sums have 0.72 states per eV and atom at the Fermi level.", "The resistivity times λ is 22.0 × 10⁻¹⁶ Ω m² along c, 37.6 along a and 38.4 along b, with a harmonic mean of 30.6."]}, "run_times": {"this_property": ["r²SCAN single point with band energies, 10 runs (18 atoms, 96 k-points): from 27 s (bands at 37 k-points) to 2.3 min (bands at 632 k-points) on 16 vCPUs, summing to 11 min.", "BoltzTraP2, band interpolation and Boltzmann transport, 5 runs (18 atoms): from 2 s (10 bands, 37 irreducible k-points) to 8 s (11 bands, 1,264 irreducible k-points) on 4 vCPUs (AMD EPYC), summing to 17 s.", "Together these used 3.0 vCPU-hours."]}}